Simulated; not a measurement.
{"formula": "K4EuGe2Se6", "space_group": "C2", "property": "magnetic ordering temperature, exchange couplings and magnons", "method": {"name": "r²SCAN+U (U = 5.4 eV on Eu) linear response, with a classical Monte Carlo", "program": "The DFT code and UppASD 6.0.2", "known_error": "In our tests its ordering temperature was within a fifth of the measured one for two antiferromagnetic insulators of Eu, but up to nearly twice it for two ferromagnetic ones and for MnF₂, and 14 to 41% too low for 9 of 12 insulators of 3d elements."}, "notes": ["These values belong to the calculated collinear order, which may well not be the real one, and another order would have others.", "The spins are turned slightly, with all the electrons free to relax, and the energy is mapped on E = −Σ J e·e over pairs of unit vectors, so a positive J favours parallel spins.", "The response is on a k-mesh of 48 points, with 142 empty bands and a smearing of 0.05 eV.", "The remaining notes are on the crystal's structure and ground state.", "r²SCAN can make the volume of a compound of divalent Eu 5% too small.", "r²SCAN puts europium's filled 4f states too high, so the real gap may be much wider than r²SCAN's.", "r²SCAN+rVV10 can choose the wrong magnetic order, or give one to a crystal that really has none."], "caution": "Some of these results are doubtful; see the notes after them.", "values": {"curie_temperature_K": null}, "structure": {"cell": {"a": 7.418, "b": 12.792, "c": 8.556, "beta": 106.7}, "sites": [["K", "2a", 0, 0, 0], ["K", "2a", 0, 0.3081, 0], ["K", "2a", 0, 0.6428, 0], ["K", "2b", 0, 0.1515, 0.5], ["Eu", "2b", 0, 0.482, 0.5], ["Ge", "4c", 0.0486, 0.8184, 0.6485], ["Se", "4c", 0.2129, 0.658, 0.728], ["Se", "4c", 0.2266, 0.8293, 0.2631], ["Se", "4c", 0.2487, 0.9655, 0.7334]], "relaxed_in": "r²SCAN+rVV10", "starting_structure": "a guess, made by putting other elements into another crystal's structure, and relaxing or resizing it with learned potentials"}, "ground_state": {"method": "r²SCAN+rVV10", "program": "dft", "energy_above_hull_meV_per_atom": 0, "magnetic_order": "ferromagnetic", "kind_of_order_is_decided_in_this_method": false}, "notes_on_the_results": {"notes": ["In this calculation it is an insulator. Its spins are Eu 6.97 μB, with what they induce around them.", "No coupling reaches 0.01 meV, so its spins are as good as free, and there are no values.", "In our tests this response put near neighbours' couplings up to about 4 meV too far in favour of the order that it started from. With couplings as weak as these, that can decide whether the order is stable, and raise its temperature and its magnons' energies and speeds.", "The remaining notes are on the crystal's structure and ground state.", "The magnetic order is undecided, since the lowest states are too close to rank with confidence. The spins lie 7.4 Å or more apart and hardly couple, so they would be paramagnetic at all but the lowest temperatures."]}, "run_times": {"this_property": ["r²SCAN+U single point (13 atoms, 45 k-points, spin-polarised, light settings): 92 s on 4 vCPUs (Intel Xeon).", "r²SCAN+U single point with exchange couplings (13 atoms, 48 k-points, spin-polarised): 3.8 min on 32 vCPUs (AMD EPYC).", "Together these used 2.1 vCPU-hours."]}}